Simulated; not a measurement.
{"formula": "RbZn2F6", "space_group": "P-31m", "property": "band gap", "method": {"name": "HSE06, without phonons or spin–orbit coupling", "program": "The DFT code, with its own PAW data", "known_error": "We have no test on such magnets, and in our tests on 44 magnetic insulators of 3d metals HSE06 missed the measured gap by 0.7 eV on average."}, "notes": ["The remaining notes are on the crystal's structure and ground state.", "Without a U, r²SCAN can turn an insulating oxide or halide with moments into a metal.", "r²SCAN can give a metal moments that are too large, or that the real one lacks, and can choose the wrong order."], "caution": "The crystal's structure or ground state is in some doubt; see the notes after the results.", "structure": {"cell": {"a": 5.289, "c": 6.062}, "sites": [["Rb", "1a", 0, 0, 0], ["Zn", "2d", "1/3", "2/3", 0.5], ["F", "6k", 0.3888, 0, 0.3174]], "relaxed_in": "r²SCAN", "starting_structure": "a calculated one from the Alexandria database"}, "values": {"band_gap_eV": 0.53, "gap_type": null, "least_direct_gap_eV": null, "sizes_of_the_largest_moments_within_atomic_spheres_μB": {"F": 0.2, "Zn": 0.14}}, "ground_state": {"method": "r²SCAN", "program": "dft", "energy_above_hull_meV_per_atom": 42, "band_gap_eV": 0.0, "magnetic_order": "ferromagnetic", "kind_of_order_is_decided_in_this_method": false}, "notes_on_the_results": {"notes": ["By itself the majority spin has a gap of 7.88 eV, and the minority spin one of 0.53.", "The band edges were sought over the whole zone, but the least direct gap wasn't.", "HSE06's state is the lowest that the DFT code found in a search among other orbitals, spin states and valences, in the ground state's cell and magnetic order.", "It lies 6.3 meV per atom below the state that HSE06 reaches without a search, which has no gap.", "Its electrons have less symmetry than the structure, which wasn't relaxed in that state.", "A distortion would probably widen the gap.", "The search can miss a lower state, and doesn't try orders of the charges or orbitals that need a larger cell.", "The gap is from a k-mesh of 125 points, and changes by under 1% on one of 343.", "The structure was relaxed as a metal's, since r²SCAN leaves it no gap.", "The remaining notes are on the crystal's structure and ground state.", "The crystal lies 42 meV per atom above another structure of this formula, one built by analogy with a form of RbFe₂F₆, in space group Pnma.", "The magnetic order is undecided, since the lowest states are too close to rank with confidence.", "The Zn ions lie on a symmetry axis and, by a rough count from the net moment, may have their d level partly filled. Uniform strains that split it led to no clearly lower state, but no run started from a Jahn–Teller distortion that alternates from ion to ion. So r²SCAN could have missed a gap that needs such a distortion, or an order of the orbitals or charges."]}, "run_times": {"this_property": ["HSE06 single point (9 atoms, 5×5×5 k-mesh, spin-polarised): 41 s on 16 vCPUs (Intel Xeon).", "HSE06 search for a lower state of the electrons (9 atoms, 5×5×5 k-mesh, spin-polarised): 5.7 min on 16 vCPUs (Intel Xeon).", "HSE06 single point with a search for the band edges (9 atoms, 5×5×5 k-mesh, spin-polarised): 52 s on 16 vCPUs (Intel Xeon).", "HSE06 single point with a search for the band edges, on a denser k-mesh (9 atoms, 7×7×7 k-mesh, spin-polarised): 2.4 min on 16 vCPUs (Intel Xeon).", "Together these used 2.6 vCPU-hours."]}}